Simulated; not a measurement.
{"formula": "CaMg3Ag4", "space_group": "P4/mmm", "property": "plasma frequency and Fermi velocity", "method": {"name": "r²SCAN", "program": "The DFT code and BoltzTraP2 26.3.1", "known_error": "In our tests on 28 metals, its plasma frequencies missed the measured ones by 13% in the median and were mostly too high, most of all in the magnets Fe and FeSn, at 1.7 and 2.6 times the measured."}, "notes": ["BoltzTraP2 interpolated the bands from 320 irreducible k-points. The sums over the Fermi surface are at 300 K, without spin–orbit coupling. The plasma frequency is Drude's, unscreened. All electrons are taken to have one mean free path λ, which isn't calculated. Correlations that make electrons heavier are left out."], "values": {"plasma_frequency_eV": 6.8, "rms_fermi_velocity_1e5_m_per_s": 10.1, "resistivity_times_mean_free_path_1e-16_ohm_m2": 11.1, "lowest_plasma_frequency_eV": 6.75, "highest_plasma_frequency_eV": 6.82, "resistivity_times_mean_free_path_along_best_axis_1e-16_ohm_m2": 11.1, "resistivity_times_mean_free_path_along_worst_axis_1e-16_ohm_m2": 11.2}, "structure": {"cell": {"a": 4.824, "c": 6.837}, "sites": [["Ca", "1a", 0, 0, 0], ["Mg", "1b", 0, 0, 0.5], ["Mg", "1c", 0.5, 0.5, 0], ["Mg", "1d", 0.5, 0.5, 0.5], ["Ag", "4i", 0, 0.5, 0.2742]], "relaxed_in": "r²SCAN", "starting_structure": "a calculated one from the Alexandria database"}, "ground_state": {"method": "r²SCAN", "program": "dft", "energy_above_hull_meV_per_atom": 42, "magnetic_order": "none"}, "notes_on_the_results": {"notes": ["The plasma frequency is 6.82 eV in the ab plane and 6.75 along c, with a root mean square of 6.80. On their own k-mesh, these sums have 0.35 states per eV and atom at the Fermi level.", "The resistivity times λ is 11.1 × 10⁻¹⁶ Ω m² in the ab plane and 11.2 along c, with a harmonic mean of 11.1."]}, "run_times": {"this_property": ["r²SCAN single point with band energies, 2 runs (8 atoms, 256 k-points): 14 s (bands at 60 k-points) and 14 s (bands at 135 k-points) on 4 vCPUs (AMD EPYC).", "r²SCAN single point with band energies, 3 runs (8 atoms, 256 k-points, bands at 320 k-points): 8 to 11 s each on 16 vCPUs (AMD EPYC), summing to 28 s.", "BoltzTraP2, band interpolation and Boltzmann transport, 3 runs (8 atoms, 8 bands): from 18 s (60 irreducible k-points) to 20 s (135 irreducible k-points) on 4 vCPUs (AMD EPYC), summing to 57 s.", "Together these used 13 vCPU-minutes."]}}